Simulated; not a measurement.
{"formula": "La3Mg4Pd4", "space_group": "Immm", "property": "electric field gradients and quadrupole couplings", "method": {"name": "r²SCAN", "program": "our DFT code", "known_error": "In our tests on 74 crystals, 83 quadrupole couplings of various elements lay typically 10% from the measured ones, and within 25% four times in five, though small ones can be far off."}, "notes": ["The gradients are for atoms at rest. Vzz is the tensor's principal value of largest size. A coupling is the size of eQVzz/h, for the isotope's tabulated quadrupole moment Q (Stone, IAEA, INDC(NDS)-0833, 2021). A site's number counts its element's sites in the structure's order."], "caution": "Some of these results are doubtful; see the notes after them.", "values": {"sites": {"La1": {"Vzz_1e21_V_per_m2": -4.27, "asymmetry": 0.7, "Vzz_axis": "along b", "isotope": "139La", "quadrupole_coupling_size_MHz": 21.3, "highest_NQR_line_MHz": 4.32}, "La2": {"Vzz_1e21_V_per_m2": -7.45, "asymmetry": 0.4, "Vzz_axis": "along a", "isotope": "139La", "quadrupole_coupling_size_MHz": 37.1, "highest_NQR_line_MHz": 7.82}, "Mg": {"Vzz_1e21_V_per_m2": -0.55, "asymmetry": 0.65, "isotope": "25Mg", "quadrupole_coupling_size_MHz": 2.63, "highest_NQR_line_MHz": 0.736}, "Pd1": {"Vzz_1e21_V_per_m2": 7.71, "asymmetry": 0.82, "isotope": "105Pd", "quadrupole_coupling_size_MHz": 123, "highest_NQR_line_MHz": 33.5}, "Pd2": {"Vzz_1e21_V_per_m2": -7.37, "asymmetry": 0.48, "isotope": "105Pd", "quadrupole_coupling_size_MHz": 118, "highest_NQR_line_MHz": 33.9}}}, "structure": {"cell": {"a": 4.103, "b": 8.178, "c": 15.002}, "sites": [["La", "2a", 0, 0, 0], ["La", "4j", 0.5, 0, 0.3827], ["Mg", "8l", 0, 0.3102, 0.3239], ["Pd", "4h", 0, 0.2033, 0.5], ["Pd", "4i", 0, 0, 0.23]], "relaxed_in": "r²SCAN", "starting_structure": "a calculated one from the Alexandria database"}, "ground_state": {"method": "r²SCAN", "program": "our DFT code", "energy_above_hull_meV_per_atom": 18, "magnetic_order": "none"}, "notes_on_the_results": {"notes": ["The gradient at Pd1 and Pd2 is what is left of large parts that cancel. In our repeats of gradients over 0.3 × 10²¹ V/m² that passed our other checks, our DFT code's and VASP's sizes differed by over a quarter at 3 of 36 sites of Pd and 12 of 55 of Pt.", "At Mg, Pd1 and Pd2, a coarser mesh of k-points may change the gradient by up to a quarter, or by 0.04 × 10²¹ V/m² where it is small.", "Where the asymmetry is near 1, Vzz's sign and axis say little."]}, "run_times": {"this_property": ["Our DFT code, r²SCAN single point with electric field gradients, 2 runs (11 atoms): 15 s (384 k-points) and 21 s (960 k-points) on 16 vCPUs (AMD EPYC)."]}}